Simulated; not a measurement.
{"material": "HfO2 with Sr on 6.25% of the cation sites and compensating vacancies on 3.12% of the O sites, as a (111) film at 0% biaxial strain", "wanted": "its permittivity, stiffness and piezoelectric constants", "series": ["HfO2 with n Sr on cation sites and n anion vacancies, in a cell of 32 formula units, as a (111) film at 0% strain: the number n changes", "Fluorite oxides with 2 Sr on cation sites and 2 anion vacancies, in a cell of 32 formula units, as a (111) film at 0% strain: the host changes", "HfO2 with 2 X on cation sites and 2 anion vacancies, in a cell of 32 formula units, as a (111) film at 0% strain: the element X changes", "HfO2 with 2 Sr on cation sites and 2 anion vacancies, in a cell of 32 formula units, as a (111) film: the strain changes"], "method": "Plane-wave PAW DFT in our DFT code, at 0 K, in a neutral periodic cell of 32 formula units, Hf30Sr2O62, with a smooth cutoff centred at 570 eV (510 in HSE06). Structures were searched with the learned potential PET-MAD, and relaxed on the forces of r²SCAN+rVV10. The cations are in one fixed quasi-random arrangement. Vacancies and guest anions are on the lowest sites that a search of each stress-free phase found. The search for the tetragonal phase leans against forms in which Hf and Zr lose their eighth bond, so such a form can lie lower. The film is a bulk cell with no surfaces, whose plane is held at this strain from the same composition's stress-free polar phase (positive is tensile). It can stretch and shear out of that plane. The other phases are clamped to that plane, each in the lowest of the orientations that fit it best. One that wasn't found may last in an orientation that fits less well. Values in r²SCAN, PBEsol and LDA are each relaxed again in that functional, on its own lattice. Gaps are between the last filled and the first empty level on four k-points that include Γ, after a search for lower electronic states, and HSE06's are on the r²SCAN+rVV10 structures. Optical permittivities and Born charges are by perturbation theory, on k-points that our DFT code refines. The ions' harmonic response, the stiffness and the Berry phases are by finite differences on the k-point (¼, ¼, ¼).", "definitions": "Permittivities are relative and at fixed strain, stiffnesses are at fixed field, and piezoelectric constants are the proper ones. All are those of one domain, with no part from moving walls, hopping defects or a change of phase. Axes 1, 2 and 3 are x, y and z, which lie along or near each cell's a, b and c. In the polar phase a is the long axis, and c points along the polarisation as counted from the fluorite structure. The tetragonal phase has a cell like the fluorite's, and its fourfold axis is that of its largest shift, which is usually a. d33f is along the normal of the film, with the plane across it clamped. A mean is a third of the trace. Stiffnesses are the slopes of the stress in the strained state, and C13 is that of σ3. The effective polar frequency is that at which one vibration with all the Born charges' strength would give the ions' part of the permittivity. The shifts are means along axis 3, for a field or a strain along it, and linearity is tested only there. Coordinations are Hoppe's effective ones.", "known_errors": ["Mean errors of r²SCAN+rVV10 against measurements at room temperature, with marks that were set beforehand: monoclinic and polar fluorites' static permittivity, 17% on 4 values (mark 25%); bulk yttria-stabilised zirconia's static permittivity, 21% on 4 values (mark 20%) and 44% on 1 change with doping, which misses; doped tetragonal and cubic films' static permittivity, 41% on 6 values (mark 25%), which misses; yttria-stabilised zirconia's optical permittivity, 9% on 1 value (mark 10%).", "For HfO2 and its alloys alone, the sizes were off by these amounts: static permittivity −31 to +145% (8 values).", "For ZrO2 and its alloys alone, the sizes were off by these amounts: static permittivity −11 to +27% (6 values); optical permittivity +9% (1 value).", "Laboratories differ by up to about half on these permittivities. Stiffnesses, piezoelectric constants, strained films and uncompensated vacancies weren't checked against measurements.", "Against denser k-meshes, in one or two doped cells, the semilocal permittivities, stiffnesses and e33 moved by 0.2% at most, and the shears' e by under 2%, but the one k-point splits tetragonal HfO2's two equal principal values by up to 6%.", "In 16 polar cells VASP, along our DFT code's patterns of shifts, differed on average by 2.9% in the ions' part of ε33, 3.7% in e33 and 0.6% in C33.", "In 3 doped hafnias, the standard deviation between two or three quasi-random arrangements was 0 to 2% in the monoclinic phase's mean static permittivity, 1 to 5% in the polar one's, 18 to 39% in the tetragonal one's and 7 to 43% in e33.", "In 5 doped zirconias, the standard deviation between two or three quasi-random arrangements was 0 to 1% in the monoclinic phase's mean static permittivity, 1 to 10% in the polar one's, 2 to 7% in the tetragonal one's and 3 to 32% in e33."], "doubts": ["Some of these results are doubtful; see the notes after them."], "phases": {"polar orthorhombic (Pca2₁)": {"mean_static_permittivity": {"r²SCAN+rVV10": 21.2, "r²SCAN": 22.0, "PBEsol": 22.5, "LDA": 21.2}, "static_permittivity_normal_to_the_film": {"r²SCAN+rVV10": 22.0, "r²SCAN": 22.9, "PBEsol": 23.4, "LDA": 22.0}, "static_permittivity_11_22_33": {"r²SCAN+rVV10": [19.5, 21.6, 22.5], "r²SCAN": [20.3, 22.4, 23.2], "PBEsol": [20.7, 23.3, 23.5], "LDA": [19.4, 22.1, 22.1]}, "mean_optical_permittivity": {"r²SCAN+rVV10": 4.62, "r²SCAN": 4.6, "PBEsol": 5.02, "LDA": 5.04}, "e33_C_per_m2": {"r²SCAN+rVV10": -1.39, "r²SCAN": -1.24, "PBEsol": -1.29, "LDA": -1.46}, "e31_C_per_m2": {"r²SCAN+rVV10": -1.33, "r²SCAN": -1.57, "PBEsol": -1.29, "LDA": -1.01}, "e32_C_per_m2": {"r²SCAN+rVV10": -1.65, "r²SCAN": -1.65, "PBEsol": -1.56, "LDA": -1.54}, "e15_C_per_m2": {"r²SCAN+rVV10": -0.28, "r²SCAN": -0.39, "PBEsol": -0.27, "LDA": -0.16}, "e24_C_per_m2": {"r²SCAN+rVV10": 0.47, "r²SCAN": 0.45, "PBEsol": 0.5, "LDA": 0.54}, "d33f_pm_per_V": {"r²SCAN+rVV10": -3.24, "r²SCAN": -3.72, "PBEsol": -3.1, "LDA": -2.52}, "C11_C22_C33_GPa": {"r²SCAN+rVV10": [367, 358, 364], "r²SCAN": [346, 358, 367], "PBEsol": [349, 345, 351], "LDA": [384, 362, 364]}, "C23_C13_C12_GPa": {"r²SCAN+rVV10": [118, 113, 140], "r²SCAN": [118, 105, 131], "PBEsol": [117, 112, 136], "LDA": [124, 128, 154]}, "C44_C55_C66_GPa": {"r²SCAN+rVV10": [92, 82, 113], "r²SCAN": [90, 76, 107], "PBEsol": [85, 76, 105], "LDA": [90, 85, 115]}, "gap_eV": {"r²SCAN+rVV10": 4.08, "r²SCAN": 4.15, "PBEsol": 3.6, "LDA": 3.55, "HSE06": 5.19}, "lattice_constants_A": {"r²SCAN+rVV10": [5.257, 5.022, 5.095], "r²SCAN": [5.272, 5.036, 5.112], "PBEsol": [5.252, 5.023, 5.094], "LDA": [5.204, 4.981, 5.048]}, "what_explains_them_in_r²SCAN+rVV10": {"volume_per_cation_site_A3": 33.63, "density_g_per_cm3": 10.065, "by_element": {"Sr": {"coordination": 6.1, "bond_A": 2.447, "bader_charge_e": 1.59, "mean_born_charge_e": 2.65, "shift_against_O_pm_per_MV_per_cm": 0.69, "shift_against_O_pm_per_percent_of_strain": -2.16}, "Hf": {"coordination": 6.5, "bond_A": 2.124, "bader_charge_e": 2.72, "mean_born_charge_e": 5.14, "shift_against_O_pm_per_MV_per_cm": 0.77, "shift_against_O_pm_per_percent_of_strain": -1.0}, "O": {"coordination": 3.3, "bond_A": 2.127, "bader_charge_e": -1.37, "mean_born_charge_e": -2.57}}, "mean_stress_in_the_plane_GPa": 0.0, "anions'_mean_polar_shift_A": 0.279, "vacancies'_and_guest_anions'_sites": [{"what": "anion vacancy", "bonded_sites": ["Hf", "Hf", "Sr"], "nearest_dopant_A": 2.0, "nearest_vacancy_A": 6.9}, {"what": "anion vacancy", "bonded_sites": ["Hf", "Hf", "Sr"], "nearest_dopant_A": 2.0, "nearest_vacancy_A": 6.9}], "effective_polar_frequency_per_cm": 299, "ions'_part_of_the_permittivity_33": {"linear": 17.9, "between fields of ±1 MV/cm": 17.9}, "with_the_ions_clamped": {"e33_C_per_m2": 0.53, "C33_GPa": 426}, "ions'_part_of_e33_C_per_m2": {"linear": -1.91, "between strains of ±0.5%": -1.92}}}, "tetragonal (P4₂/nmc)": {"orientation": "It has its fourfold axis at about 55° to the film's normal.", "mean_static_permittivity": {"r²SCAN+rVV10": 30.5, "LDA": 28.1}, "static_permittivity_normal_to_the_film": {"r²SCAN+rVV10": 34.3, "LDA": 30.2}, "static_permittivity's_principal_values": {"r²SCAN+rVV10": [22.7, 32.8, 36.0], "LDA": [23.2, 30.2, 31.1]}, "mean_optical_permittivity": {"r²SCAN+rVV10": 4.63, "LDA": 5.05}, "gap_eV": {"r²SCAN+rVV10": 4.72, "LDA": 4.17, "HSE06": 5.89}, "lattice_constants_A": {"r²SCAN+rVV10": [5.123, 5.097, 5.156], "LDA": [5.075, 5.053, 5.103]}, "share_of_Hf_and_Zr_with_eight_bonds_of_those_that_vacancies_allow": {"r²SCAN+rVV10": 0.31, "LDA": 0.36}, "no_value": {"r²SCAN": "It distorted past our own limits for counting it as that phase. It ended 0.42 Å rms from the pure tetragonal phase, with 7 atoms over 0.7 Å from its sites, and 26% of the way to the antipolar phase.", "PBEsol": "It distorted past our own limits for counting it as that phase. It ended 0.43 Å rms from the pure tetragonal phase, with 7 atoms over 0.7 Å from its sites, and 27% of the way to the antipolar phase."}, "what_explains_them_in_r²SCAN+rVV10": {"angles_deg": [88.5, 90.8, 90.7], "volume_per_cation_site_A3": 33.64, "density_g_per_cm3": 10.06, "by_element": {"Sr": {"coordination": 7.4, "bond_A": 2.497, "bader_charge_e": 1.6, "mean_born_charge_e": 2.59, "shift_against_O_pm_per_MV_per_cm": 0.7}, "Hf": {"coordination": 6.7, "bond_A": 2.135, "bader_charge_e": 2.73, "mean_born_charge_e": 5.19, "shift_against_O_pm_per_MV_per_cm": 1.23}, "O": {"coordination": 3.4, "bond_A": 2.142, "bader_charge_e": -1.37, "mean_born_charge_e": -2.6}}, "mean_stress_in_the_plane_GPa": 1.4, "anions'_mean_tetragonal_shift_along_a_b_c_A": [0.05, 0.08, 0.2], "vacancies'_and_guest_anions'_sites": [{"what": "anion vacancy", "bonded_sites": ["Hf", "Hf", "Hf", "Sr"], "nearest_dopant_A": 2.1, "nearest_vacancy_A": 3.3}, {"what": "anion vacancy", "bonded_sites": ["Hf", "Hf", "Hf", "Sr"], "nearest_dopant_A": 2.1, "nearest_vacancy_A": 3.3}], "effective_polar_frequency_per_cm": 240, "ions'_part_of_the_permittivity_33": {"linear": 23.4, "between fields of ±1 MV/cm": 30.7}}}, "monoclinic (P2₁/c)": {"orientation": "It has its long axis (when stress-free) at about 55° to the film's normal, its twofold axis at about 55° to the film's normal and the normal within its acute angle.", "mean_static_permittivity": {"r²SCAN+rVV10": 23.7, "r²SCAN": 22.7, "PBEsol": 23.4}, "static_permittivity_normal_to_the_film": {"r²SCAN+rVV10": 20.1, "r²SCAN": 19.1, "PBEsol": 20.0}, "static_permittivity's_principal_values": {"r²SCAN+rVV10": [17.2, 21.8, 31.9], "r²SCAN": [16.8, 21.5, 29.7], "PBEsol": [17.6, 22.2, 30.6]}, "mean_optical_permittivity": {"r²SCAN+rVV10": 4.46, "r²SCAN": 4.42, "PBEsol": 4.82}, "gap_eV": {"r²SCAN+rVV10": 4.12, "r²SCAN": 4.2, "PBEsol": 3.68, "HSE06": 5.23}, "lattice_constants_A": {"r²SCAN+rVV10": [5.088, 5.175, 5.379], "r²SCAN": [5.096, 5.194, 5.412], "PBEsol": [5.085, 5.181, 5.386]}, "no_value": {"LDA": "It relaxed to a structure nearer to the tetragonal phase. It ended 0.34 Å rms from the pure tetragonal phase, with 3 atoms over 0.7 Å from its sites, and 17% of the way to the antipolar phase."}, "what_explains_them_in_r²SCAN+rVV10": {"angles_deg": [85.3, 88.7, 90.2], "volume_per_cation_site_A3": 35.28, "density_g_per_cm3": 9.593, "by_element": {"Sr": {"coordination": 6.2, "bond_A": 2.441, "bader_charge_e": 1.6, "mean_born_charge_e": 2.61, "shift_against_O_pm_per_MV_per_cm": 0.89}, "Hf": {"coordination": 6.1, "bond_A": 2.112, "bader_charge_e": 2.72, "mean_born_charge_e": 5.12, "shift_against_O_pm_per_MV_per_cm": 0.55}, "O": {"coordination": 3.1, "bond_A": 2.119, "bader_charge_e": -1.37, "mean_born_charge_e": -2.56}}, "mean_stress_in_the_plane_GPa": 2.8, "vacancies'_and_guest_anions'_sites": [{"what": "anion vacancy", "bonded_sites": ["Hf", "Hf", "Sr"], "nearest_dopant_A": 2.0, "nearest_vacancy_A": 2.8}, {"what": "anion vacancy", "bonded_sites": ["Hf", "Hf", "Sr"], "nearest_dopant_A": 2.1, "nearest_vacancy_A": 2.8}], "effective_polar_frequency_per_cm": 273, "ions'_part_of_the_permittivity_33": {"linear": 13.4, "between fields of ±1 MV/cm": 13.4}}}}, "r²SCAN+rVV10_structure_of_the_polar_phase": {"cell_A": [[10.513, 0.001, 0.002], [-0.002, 10.044, 0.002], [-0.002, 0.001, 10.19]], "fractional_positions": {"Sr": "0.9997 0.0142 0.9989; 0.7499 0.5117 0.7533", "Hf": "0.9820 0.9885 0.5029; 0.0180 0.7547 0.7519; 0.0194 0.7551 0.2490; 0.9855 0.4824 0.9959; 0.9801 0.4923 0.5019; 0.0108 0.2601 0.7439; 0.0106 0.2681 0.2693; 0.7675 0.9831 0.7447; 0.7677 0.9940 0.2533; 0.7439 0.7677 0.0193; 0.7343 0.7609 0.4938; 0.7672 0.4906 0.2494; 0.7316 0.2542 0.0001; 0.7308 0.2568 0.5028; 0.4844 0.9861 0.9971; 0.4806 0.9911 0.4973; 0.4991 0.7645 0.7395; 0.5157 0.7572 0.2485; 0.4912 0.4902 0.0036; 0.4858 0.4855 0.5021; 0.5174 0.2533 0.7489; 0.5175 0.2562 0.2507; 0.2575 0.9886 0.7536; 0.2648 0.9874 0.2520; 0.2348 0.7532 0.9996; 0.2301 0.7565 0.4989; 0.2667 0.4883 0.7448; 0.2689 0.4893 0.2483; 0.2527 0.2633 0.9892; 0.2342 0.2552 0.4975", "O": "0.8552 0.8379 0.8683; 0.8813 0.8454 0.6233; 0.8695 0.8556 0.3766; 0.8785 0.8449 0.1349; 0.9514 0.5864 0.8258; 0.8209 0.5933 0.5412; 0.9378 0.5822 0.3093; 0.8125 0.5817 0.0546; 0.8814 0.3279 0.8864; 0.8820 0.3508 0.6212; 0.8654 0.3536 0.3785; 0.8867 0.3525 0.1321; 0.9314 0.0808 0.7769; 0.8079 0.0784 0.5538; 0.9383 0.0882 0.3122; 0.8052 0.0942 0.0818; 0.6134 0.8621 0.8762; 0.6265 0.8901 0.6258; 0.6134 0.8926 0.3753; 0.6317 0.8995 0.1277; 0.5769 0.6507 0.5828; 0.6852 0.6631 0.3117; 0.5730 0.6580 0.0706; 0.6084 0.3759 0.8838; 0.6209 0.3812 0.6196; 0.6190 0.3963 0.3739; 0.6359 0.3906 0.1276; 0.6764 0.1415 0.8271; 0.5657 0.1503 0.5735; 0.6798 0.1596 0.3231; 0.5551 0.1561 0.0728; 0.3646 0.8553 0.8730; 0.3751 0.8575 0.6219; 0.3660 0.8506 0.3736; 0.3878 0.8549 0.1217; 0.4614 0.5893 0.8225; 0.3256 0.5936 0.5736; 0.4340 0.5866 0.3184; 0.3195 0.5834 0.0695; 0.3708 0.3604 0.8694; 0.3806 0.3505 0.6228; 0.3672 0.3539 0.3731; 0.3871 0.3537 0.1235; 0.4229 0.0913 0.8256; 0.3128 0.0896 0.5736; 0.4299 0.0896 0.3224; 0.2985 0.0855 0.0695; 0.1240 0.8784 0.8700; 0.1297 0.8954 0.6233; 0.1161 0.8921 0.3772; 0.1437 0.8771 0.1334; 0.1973 0.6554 0.8175; 0.0713 0.6556 0.5730; 0.1861 0.6544 0.3244; 0.0744 0.6433 0.0761; 0.1265 0.3934 0.8748; 0.1351 0.3918 0.6255; 0.1191 0.3988 0.3762; 0.1314 0.3533 0.1216; 0.1679 0.1495 0.8384; 0.0648 0.1635 0.5574; 0.1802 0.1578 0.3152"}}, "notes_on_the_results": {"doubts": ["In every method the tetragonal cell has distorted with the cell's own period, and only 31 to 36% of the Hf and Zr that could have eight bonds keep them. That can halve its permittivity.", "The tetragonal phase's ions don't respond linearly to fields of ±1 MV/cm in r²SCAN+rVV10, so its linear values may hold only for much smaller ones.", "In every method the monoclinic cell lies 33 to 38% of the way from the pure phase to the tetragonal phase, so its permittivity can be far from an undistorted one's."]}, "run_times": ["one phase's search with PET-MAD, and its r²SCAN+rVV10 relaxations in our DFT code, 3 runs (94 atoms): 1,306 to 1,834 s each on 4 vCPUs (AMD EPYC).", "one phase's search with PET-MAD, and its r²SCAN+rVV10 relaxations in our DFT code, 3 runs (94 atoms): 2,087 to 3,249 s each on 8 vCPUs (AMD EPYC).", "one phase's r²SCAN+rVV10 relaxations in our DFT code as a clamped film, with starts and steps from PET-MAD, 3 runs (94 atoms): 147 to 559 s each on 8 vCPUs (Intel Xeon).", "r²SCAN+rVV10 relaxations and responses to fields and strains, for 3 phases, in our DFT code (94 atoms): 4,142 s on 16 vCPUs (AMD EPYC).", "the phases relaxed again in r²SCAN, in our DFT code, with steps from PET-MAD (94 atoms): 377 s on 8 vCPUs (Intel Xeon).", "r²SCAN relaxations and responses to fields and strains, for 2 phases, in our DFT code (94 atoms): 1,793 s on 16 vCPUs (AMD EPYC).", "the phases relaxed again in PBEsol, in our DFT code, with steps from PET-MAD (94 atoms): 260 s on 8 vCPUs (AMD EPYC).", "PBEsol relaxations and responses to fields and strains, for 2 phases, in our DFT code (94 atoms): 896 s on 16 vCPUs (AMD EPYC).", "the phases relaxed again in LDA, in our DFT code, with steps from PET-MAD (94 atoms): 342 s on 8 vCPUs (AMD EPYC).", "LDA relaxations and responses to fields and strains, for 2 phases, in our DFT code (94 atoms): 967 s on 16 vCPUs (AMD EPYC).", "HSE06 single points in our DFT code, with a search for lower electronic states (94 atoms): 39 s on one H100."]}